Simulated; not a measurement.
{"material": "amorphous Si₅₄Li₃₀Al₁₆ oxide", "nominal_atomic_percent": {"Al": 6.48, "Li": 12.15, "O": 59.51, "Si": 21.86}, "how_its_cells_were_made": "The learned potential PET-MAD-S 1.6 cooled 6 melts of about 100 atoms (starting temperature 3900 to 4400 K) at 110 to 120 K/ps, with its pressure corrected to DFT's, to 45% of their starting temperature, and then to 300 K in a few ps. VASP, in r²SCAN+rVV10 without spin, then relaxed each glass's atoms and volume at 0 K. Springs kept the hot anions from pairing. So fast a quench leaves more disorder than a real glass has, and the composition may really crystallise or unmix.", "cell": "Number 5 of 6. One cell's values scatter about the glass's.", "atoms_in_the_cell": {"Al": 6, "Li": 12, "O": 59, "Si": 22}, "structure": {"method": "A learned potential's quench, last relaxed in r²SCAN+rVV10 by our DFT code.", "cubic_cell_side_angstrom": 10.797, "positions_angstrom": {"Al": [[3.16, 8.94, 8.33], [8.8, 0.69, 2.76], [5.71, 2.51, 6.33], [7.7, 6.61, 6.51], [6.63, 10.18, 4.25], [4.63, 6.51, 7.47]], "Li": [[1.55, 8.11, 4.28], [8.81, 7.34, 10.36], [0.25, 7.2, 7.0], [4.37, 8.21, 4.82], [0.7, 2.7, 7.82], [3.75, 1.28, 8.56], [6.19, 8.58, 9.31], [3.26, 0.98, 2.53], [4.14, 3.9, 2.02], [6.7, 0.76, 8.15], [7.42, 4.29, 4.58], [10.1, 5.52, 5.24]], "O": [[9.5, 9.91, 2.58], [6.22, 6.07, 7.14], [10.06, 5.67, 9.69], [2.09, 3.52, 1.98], [2.66, 0.82, 5.91], [2.44, 7.31, 1.16], [9.11, 4.09, 0.81], [0.1, 7.92, 0.12], [9.87, 8.52, 4.81], [9.62, 8.65, 9.0], [7.59, 2.48, 10.18], [0.36, 5.63, 1.27], [8.21, 10.52, 4.95], [4.65, 2.18, 2.56], [4.83, 8.25, 1.21], [6.3, 6.38, 2.32], [9.49, 1.78, 3.9], [6.28, 2.62, 4.64], [5.0, 0.97, 7.03], [7.01, 7.53, 10.7], [0.71, 3.54, 10.55], [0.78, 10.29, 10.21], [8.95, 3.95, 5.44], [2.6, 2.68, 8.42], [2.32, 1.47, 0.34], [9.03, 1.44, 1.24], [3.6, 9.41, 6.7], [5.0, 5.81, 0.17], [3.75, 5.18, 8.54], [2.67, 4.64, 4.22], [1.84, 1.9, 3.82], [1.98, 4.61, 6.74], [6.95, 2.57, 7.58], [6.46, 8.48, 3.92], [0.19, 3.95, 3.93], [4.4, 3.6, 6.56], [7.37, 10.04, 8.71], [7.55, 6.23, 4.75], [7.81, 4.8, 8.87], [10.02, 3.53, 8.16], [0.36, 10.62, 4.95], [9.68, 10.18, 7.05], [4.42, 7.8, 8.62], [0.32, 2.24, 5.89], [3.2, 8.5, 3.42], [5.0, 10.56, 4.78], [7.1, 3.05, 2.08], [9.34, 6.05, 7.14], [6.92, 0.63, 2.97], [3.4, 3.88, 0.03], [2.81, 9.96, 1.24], [5.52, 3.64, 9.45], [3.66, 6.51, 5.97], [1.45, 8.37, 8.52], [8.63, 7.42, 2.7], [1.07, 6.58, 5.34], [3.25, 10.4, 9.4], [7.93, 8.28, 6.89], [0.41, 7.86, 2.7]], "Si": [[8.54, 9.34, 7.93], [1.69, 3.53, 3.53], [8.21, 2.74, 0.87], [0.32, 8.84, 9.59], [4.08, 0.01, 6.08], [9.67, 10.03, 5.44], [3.17, 3.86, 7.54], [9.76, 8.47, 3.16], [7.05, 3.39, 8.96], [2.35, 5.65, 5.52], [6.15, 2.12, 3.07], [10.43, 4.7, 0.15], [5.87, 7.03, 0.86], [3.37, 8.5, 1.85], [2.07, 3.06, 0.42], [4.46, 4.71, 9.96], [1.28, 1.14, 5.17], [7.21, 7.13, 3.46], [9.36, 4.92, 8.33], [9.98, 2.95, 4.84], [0.86, 7.15, 1.31], [2.28, 10.7, 10.67]]}}, "density": {"method": "The volume that VASP's r²SCAN+rVV10 gave after the learned potential's quench.", "known_error": "It was 4% from the measured density (root mean square) in 45 oxide glasses and dense films.", "g_per_cm3": 2.38}, "thermal_conductivity": {"method": "Calculated by the harmonic theory of Allen and Feldman, in r²SCAN+rVV10 without spin, by our plane-wave PAW DFT code. That relaxed the cell's atoms again at its volume, to 0.003 eV/Å, and found its force constants by perturbation theory, at 500 eV and Γ. They were interpolated to 4×4×4 wavevectors, with the long-ranged forces of the Born charges. A mode's diffusivity sums its couplings to the others by the heat flux, and we gave that sum's delta function a Gaussian's standard deviation of 1.4 meV, which is four spacings of the lower half of the modes. The modes have Bose–Einstein statistics, and the structure is frozen at every temperature. Anharmonicity, the long free paths of sound waves, any electrons' heat and a film's interfaces are left out.", "known_error": "It usually reads low, and it failed its check on films. For about 55 bulk oxide glasses at room temperature, it gave a median 0.8 of the measured value, and 0.65 to 1.1 for eight in ten. About a quarter of those were measured as diffusivities, which we multiplied by our own heat capacities. For 19 oxide and nitride films the median was 0.8 too, but that range was 0.5 to 1.6, and it predicted the changes between one laboratory's films no better than assuming none. In–Zn and In–Ga–Zn oxides read 0.45 to 0.75, and no oxide of Hf or Zr could be checked. Other temperatures are nearly unchecked, and the cold values can be much lower still, as Si₃N₄'s was at 100 K.", "at_300_k_w_per_m_k": 1.0, "along_x_y_and_z_at_300_k_w_per_m_k": [1.05, 0.917, 1.04], "by_temperature_w_per_m_k": {"100 K": 0.486, "150 K": 0.686, "200 K": 0.826, "250 K": 0.926, "300 K": 1.0, "400 K": 1.1, "500 K": 1.16, "600 K": 1.2}}, "dielectric_response": {"method": "Perturbation theory in r²SCAN+rVV10 by our DFT code, on a shifted 2×2×2 mesh, with the ions' part from the harmonic modes at Γ. One soft mode can dominate that part in a cell.", "known_error": "These weren't themselves checked against measurements. In 356 oxide cells both constants were a median 2% above those of a method in VASP, whose static constant erred by about 25% against measured oxides. That one was 1.6 to 1.8 times too high for five of nine films with much La or Zr, and only 0.4 to 0.6 of the four highest measured constants, those of Nb₂O₅, SrTa₂O₆, LaLuO₃ and a bismuth borate.", "electronic_dielectric_constant": 2.35, "static_dielectric_constant": 6.25, "mean_born_charges_e": {"Al": 2.64, "Li": 1.07, "O": -1.65, "Si": 3.12}}, "run_times": ["r²SCAN+rVV10 relaxation, perturbation theory with a field and Allen–Feldman sums in our DFT code (99 atoms): 263 s on 16 vCPUs (AMD EPYC)."]}